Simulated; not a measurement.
{"formula": "In8Ga3Sn4", "space_group": "P-4m2", "property": "Bader charges", "method": {"name": "r²SCAN, with Bader's analysis of the density", "program": "our DFT code", "known_error": "In our tests on over 100 crystals, our DFT code's and VASP's mean charges of an element differed by 0.01 e in the median, and by about 0.3 e at most, in perchlorates, where our DFT code's match a calculation with all the electrons."}, "notes": ["Sites are numbered by element in the order of the structure's list, and are given only where an element's atoms differ by 0.05 e or more.", "A Bader charge is not an oxidation state: in a salt it's usually smaller, and in an alloy it also counts how the atoms share the space.", "Our own script averages the atoms' charges, and gives any maximum of the density on a bond between two like atoms of a non-metal or metalloid to those atoms.", "Electrons between the atoms, as in an electride, count as an atom's unless the density has a maximum there.", "The values leave out spin–orbit coupling.", "The remaining notes are on the crystal's structure and ground state.", "r²SCAN puts grey tin, the reference for Sn, about 0.1 eV per atom too far below white tin, the metal (against the real difference in Mehl et al., arXiv:2010.07168). So a metal's formation energy can be about 0.1 eV too high for each Sn atom, as our fit to measured intermetallics also finds, with a wide scatter. That changes its energy above the hull only where elemental Sn is a competing phase."], "caution": "The crystal's structure or ground state is in some doubt; see the notes after the results.", "structure": {"cell": {"a": 4.675, "c": 17.518}, "sites": [["In", "2e", 0, 0, 0.2639], ["In", "2f", 0.5, 0.5, 0.2514], ["In", "2g", 0, 0.5, 0.121], ["In", "2g", 0, 0.5, 0.6034], ["Ga", "1a", 0, 0, 0], ["Ga", "1b", 0.5, 0.5, 0], ["Ga", "1c", 0.5, 0.5, 0.5], ["Sn", "2g", 0, 0.5, 0.3965], ["Sn", "2g", 0, 0.5, 0.893]], "relaxed_in": "r²SCAN", "starting_structure": "a calculated one from the Alexandria database"}, "values": {"mean_charges_e": {"In": 0.1, "Ga": -0.13, "Sn": -0.1}, "charges_of_unlike_sites_e": {"In1": 0.06, "In2": 0.08, "In3": 0.14, "In4": 0.12, "Ga1": -0.11, "Ga2": -0.09, "Ga3": -0.18}, "mean_basin_volumes_Å3": {"In": 25.8, "Ga": 20.6, "Sn": 28.6}}, "ground_state": {"method": "r²SCAN", "program": "our DFT code", "energy_above_hull_meV_per_atom": 98, "magnetic_order": "none"}, "notes_on_the_results": {"notes": ["The remaining notes are on the crystal's structure and ground state.", "Started from a learned potential's guess instead, DFT relaxes the crystal into another form, with space group P-4m2 and 25.88 Å³ per atom, which is 4 meV per atom lower."]}, "run_times": {"this_property": ["Our DFT code, r²SCAN single point with Bader charges (15 atoms, 256 k-points): 45 s on 4 vCPUs (AMD EPYC)."]}}